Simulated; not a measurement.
{"formula": "BiZnF5", "space_group": "P2_1/c", "property": "band gap", "method": {"name": "HSE06, without phonons or spin–orbit coupling, but for the values that name the coupling", "program": "dft", "known_error": "In our tests on 56 compounds of Tl, Pb or Bi, HSE06 without spin–orbit coupling missed the measured gap by 0.5 eV on average, and was usually too wide."}, "notes": ["HSE06's band edges were sought on its k-mesh, at points where the ground state's bands lie at or near their edges, and where its own levels pointed to a narrower gap. So a place that symmetry doesn't fix is usually taken from those bands, and is only rough.", "The change that spin–orbit coupling makes to the gap is from HSE06 made self-consistent with it.", "In our tests on 16 gaps under 4 eV, HSE06 with the coupling was 0.2 eV narrower than measured on average, and it can be 1 eV narrower in an ionic crystal.", "Coordinates of k are in the reciprocal axes of the conventional cell."], "values": {"band_gap_eV": 5.94, "gap_type": "indirect", "valence_top_at": "near k = (0.5, 0.25, 0)", "conduction_bottom_at": "Γ", "least_direct_gap_eV": 6.11, "least_direct_gap_at": "Γ", "band_gap_with_spin_orbit_eV": 5.48, "least_direct_gap_with_spin_orbit_eV": 5.65}, "structure": {"cell": {"a": 4.919, "b": 9.944, "c": 8.16, "beta": 94.99}, "sites": [["Bi", "4e", 0.0475, 0.2428, 0.4013], ["Zn", "4e", 0.4491, 0.5096, 0.3001], ["F", "4e", 0.1291, 0.6321, 0.33], ["F", "4e", 0.2317, 0.1543, 0.6974], ["F", "4e", 0.228, 0.6039, 0.7029], ["F", "4e", 0.3401, 0.1038, 1.0011], ["F", "4e", 0.4475, 0.1287, 0.3755]], "relaxed_in": "r²SCAN", "starting_structure": "a calculated one from the Alexandria database"}, "ground_state": {"method": "r²SCAN", "program": "dft", "energy_above_hull_meV_per_atom": 63, "band_gap_eV": 4.76, "band_gap_with_spin_orbit_eV": 4.34, "magnetic_order": "none"}, "run_times": {"this_property": ["HSE06 single point with band energies, 2 runs (28 atoms): 25 s (12 k-points, bands at 1 k-point) and 41 s (16 k-points, bands at 4 k-points) on 16 vCPUs (Intel Xeon).", "HSE06+SOC single point with band energies (28 atoms, 12 k-points, bands at 1 k-point): 1.7 min on 32 vCPUs (Intel Xeon).", "Together these used 71 vCPU-minutes."]}}